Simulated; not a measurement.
{"material": "amorphous Sr₀.₈Hf₀.₂O₀.₇₃N₀.₃₁ on SiGe", "family": "amorphous insulators on silicon, germanium and other cubic channels", "design": {"channel": "SiGe", "host": "Sr", "guest": "Hf", "share": 0.2, "nitrogen": 0.3}, "what": "one cell of amorphous Sr₀.₈Hf₀.₂O₀.₇₃N₀.₃₁", "formula": "Hf10Sr40N16O36", "method": "Quenched from the melt with the learned potential PET-MAD, which also gave the vibrations, and relaxed with its cell in r²SCAN (our DFT code). The gap with vibrations is from one snapshot, so its difference from the gap at rest is noisy. A gap is at Γ. It passes over one filled level for every 20 anions, and up to as many empty ones that are spread over fewer than ten atoms. Our DFT code is version 0.2.0, and VASP is version 6.6.1, in our patched build r10. PET-MAD gives forces in two ways, as the gradient of its energy and by a quicker direct prediction, which needn't agree with it. This cell was quenched with the gradient, and the glasses in the method's own check against measurements with the direct forces. The optical permittivity is from r²SCAN in VASP.", "check_against_measurements": {"summary": "This method failed its check, against internal photoemission from one group on 12 channels and photoemission from seven groups on silicon. Between channels, a change in the insulator's conduction edge over the channel's valence edge was 0.68 eV off (root mean square), where 0.5 was allowed and predicting no change gives 0.70. A change of insulator was 0.69 eV off for electrons, against 0.64, and 0.87 for holes, against 0.92. Without silica, both were about twice as far off as predicting no change. Against internal photoemission, the conduction edges of insulators other than silica lay 0.5 eV too low on silicon, on average, and 0.5 eV too high on germanium. Barriers for holes were 0.7 eV too high on average, and Al₂O₃'s and HfO₂'s on silicon 0.9 to 2.3 eV too high. Nine of the alloy channels weren't compared, SiGe among them. The channel's gap, which the barrier for electrons subtracts, is unchecked, as are the density, the permittivity and the bonds.", "properties": {}}, "caveats": ["By our own rule, a cell is partly crystallised if its cations' strongest Bragg peak is over half a perfect crystal's. Glassy ones have 0.15 to 0.4 of it, and some lie between.", "The hybrid's gaps of these glasses can miss those of real films by about 2 eV either way. Silica's is 9.9 eV against a measured 8.9 (Afanas'ev and Stesmans, 2000)."], "quench_ps": 13.8, "partly_crystallised": false, "density_g_cm3": 4.936, "optical_permittivity_zz": 3.924, "gap_ev": {"r2scan": 1.206, "hse06": 1.887, "dielectric_dependent_pbe0": 2.62, "dielectric_dependent_pbe0_with_vibrations": 2.612}, "cations": {"Hf": {"anions_around": 4.2, "median_bond_angstrom": 2.01}, "Sr": {"anions_around": 4.875, "median_bond_angstrom": 2.547}}, "largest_force_left_ev_angstrom": 0.038, "structure_from_learned_potential": {"lattice_angstrom": [[12.77, 0.0, 0.0], [0.0, 12.77, 0.0], [0.0, 0.0, 12.77]], "sites_fractional": [["N", 0.4745, 0.1942, 0.6066], ["Hf", 0.3879, 0.9025, 0.9212], ["Sr", 0.1449, 0.5834, 0.7107], ["Sr", 0.502, 0.0043, 0.635], ["Hf", 0.3957, 0.2666, 0.7195], ["Sr", 0.9824, 0.5811, 0.4901], ["O", 0.6458, 0.2275, 0.0716], ["Hf", 0.9083, 0.1329, 0.8897], ["O", 0.4, 0.505, 0.962], ["Sr", 0.6236, 0.1131, 0.9179], ["Sr", 0.5188, 0.1237, 0.1608], ["O", 0.2706, 0.1937, 0.7762], ["O", 0.9038, 0.8289, 0.2358], ["O", 0.2494, 0.6538, 0.5715], ["Sr", 0.6655, 0.6291, 0.5477], ["Sr", 0.4975, 0.4242, 0.2914], ["O", 0.6818, 0.0471, 0.7196], ["N", 0.5247, 0.6299, 0.6744], ["Sr", 0.7295, 0.9234, 0.3124], ["N", 0.5031, 0.2684, 0.8353], ["Sr", 0.8366, 0.3922, 0.9422], ["Sr", 0.9508, 0.4272, 0.2548], ["O", 0.5082, 0.5836, 0.1753], ["Sr", 0.2206, 0.7829, 0.4401], ["N", 0.0401, 0.2096, 0.8648], ["O", 0.2792, 0.8408, 0.0245], ["Sr", 0.2763, 0.2368, 0.2571], ["O", 0.672, 0.4918, 0.9295], ["O", 0.0819, 0.0341, 0.5916], ["O", 0.1691, 0.1521, 0.1138], ["Sr", 0.2699, 0.9281, 0.1915], ["Sr", 0.5004, 0.4955, 0.8045], ["Sr", 0.8539, 0.9376, 0.0479], ["N", 0.9268, 0.9831, 0.8272], ["O", 0.8004, 0.2381, 0.5619], ["O", 0.2279, 0.5366, 0.1175], ["O", 0.4629, 0.89, 0.7804], ["Sr", 0.241, 0.5605, 0.2967], ["N", 0.1915, 0.3441, 0.9753], ["Sr", 0.9869, 0.8664, 0.6398], ["Sr", 0.3226, 0.8019, 0.6823], ["O", 0.6295, 0.3203, 0.3775], ["N", 0.9717, 0.496, 0.8349], ["O", 0.0669, 0.44, 0.6102], ["O", 0.704, 0.9291, 0.9233], ["Sr", 0.3986, 0.5418, 0.5532], ["Hf", 0.306, 0.4198, 0.0492], ["O", 0.3296, 0.4088, 0.3697], ["Sr", 0.222, 0.0501, 0.4683], ["Sr", 0.1484, 0.3471, 0.7881], ["Hf", 0.4932, 0.6847, 0.2917], ["O", 0.0819, 0.4992, 0.3625], ["Sr", 0.9762, 0.1557, 0.4922], ["Sr", 0.5154, 0.1784, 0.4279], ["N", 0.6055, 0.0098, 0.4495], ["Sr", 0.5504, 0.362, 0.9988], ["O", 0.3377, 0.4125, 0.6909], ["O", 0.0196, 0.7736, 0.4694], ["Sr", 0.3625, 0.6715, 0.0612], ["Sr", 0.0385, 0.1048, 0.2456], ["N", 0.1292, 0.9415, 0.3205], ["N", 0.9907, 0.7251, 0.0163], ["N", 0.899, 0.0026, 0.4007], ["N", 0.9321, 0.1253, 0.0482], ["Sr", 0.1758, 0.3714, 0.475], ["Hf", 0.7771, 0.9386, 0.7873], ["O", 0.3825, 0.0772, 0.2964], ["O", 0.9806, 0.3551, 0.0844], ["Hf", 0.9899, 0.8823, 0.3594], ["Sr", 0.657, 0.2368, 0.6997], ["Sr", 0.6056, 0.8657, 0.078], ["Hf", 0.0708, 0.2419, 0.0228], ["Sr", 0.0582, 0.5231, 0.0137], ["Hf", 0.77, 0.337, 0.4427], ["Sr", 0.9018, 0.3991, 0.6759], ["Sr", 0.3213, 0.1773, 0.9626], ["O", 0.8682, 0.2801, 0.335], ["O", 0.7578, 0.7521, 0.071], ["N", 0.7853, 0.8047, 0.707], ["Sr", 0.7879, 0.1861, 0.1729], ["Sr", 0.7596, 0.0365, 0.5419], ["O", 0.3405, 0.9093, 0.5307], ["N", 0.3474, 0.743, 0.2871], ["Sr", 0.4584, 0.9182, 0.3807], ["N", 0.81, 0.4781, 0.502], ["N", 0.3977, 0.3096, 0.1226], ["O", 0.2585, 0.9321, 0.8313], ["O", 0.5838, 0.8072, 0.2678], ["Hf", 0.8926, 0.7086, 0.131], ["Sr", 0.5936, 0.7576, 0.8007], ["O", 0.8622, 0.5573, 0.1485], ["O", 0.6982, 0.0152, 0.1552], ["O", 0.1304, 0.2051, 0.3881], ["Sr", 0.1144, 0.8409, 0.9201], ["O", 0.7876, 0.2281, 0.8471], ["O", 0.5269, 0.5927, 0.4116], ["Sr", 0.1382, 0.0639, 0.7628], ["Sr", 0.6749, 0.5864, 0.0825], ["Sr", 0.9062, 0.6818, 0.8362], ["O", 0.077, 0.7493, 0.7573], ["O", 0.4496, 0.0239, 0.0034], ["O", 0.4829, 0.7793, 0.9644]]}, "structure_after_r2scan": {"lattice_angstrom": [[12.622, 0.428, -0.228], [0.428, 12.621, -0.158], [-0.228, -0.158, 12.882]], "sites_fractional": [["N", 0.4718, 0.1953, 0.6104], ["Hf", 0.3877, 0.8947, 0.9155], ["Sr", 0.188, 0.5731, 0.6953], ["Sr", 0.5112, 0.0003, 0.6323], ["Hf", 0.3904, 0.2729, 0.7209], ["Sr", 0.9854, 0.5928, 0.4981], ["O", 0.6432, 0.2398, 0.0762], ["Hf", 0.9134, 0.1181, 0.8851], ["O", 0.3672, 0.5082, 0.9564], ["Sr", 0.6278, 0.1157, 0.9227], ["Sr", 0.5181, 0.1335, 0.1605], ["O", 0.2686, 0.2005, 0.7737], ["O", 0.9116, 0.8297, 0.2347], ["O", 0.2595, 0.6373, 0.5419], ["Sr", 0.6673, 0.644, 0.5554], ["Sr", 0.4943, 0.4225, 0.2804], ["O", 0.6892, 0.0436, 0.7093], ["N", 0.5153, 0.6377, 0.6769], ["Sr", 0.7309, 0.9251, 0.305], ["N", 0.4981, 0.2711, 0.8403], ["Sr", 0.8195, 0.3832, 0.9458], ["Sr", 0.9452, 0.4284, 0.2687], ["O", 0.51, 0.5784, 0.1705], ["Sr", 0.2353, 0.7917, 0.4337], ["N", 0.0465, 0.1894, 0.8718], ["O", 0.2748, 0.8529, 0.0194], ["Sr", 0.2687, 0.2486, 0.2569], ["O", 0.6528, 0.5009, 0.93], ["O", 0.0881, 0.033, 0.5896], ["O", 0.1682, 0.1386, 0.1265], ["Sr", 0.2579, 0.9555, 0.1791], ["Sr", 0.4852, 0.5074, 0.8102], ["Sr", 0.856, 0.9329, 0.0461], ["N", 0.9316, 0.9647, 0.8197], ["O", 0.7993, 0.2504, 0.5668], ["O", 0.2176, 0.536, 0.1345], ["O", 0.4775, 0.8903, 0.7854], ["Sr", 0.2368, 0.5655, 0.3145], ["N", 0.1759, 0.3377, 0.9913], ["Sr", 0.0043, 0.8629, 0.6412], ["Sr", 0.3621, 0.786, 0.6689], ["O", 0.6223, 0.3247, 0.3846], ["N", 0.9502, 0.4715, 0.8506], ["O", 0.0675, 0.4484, 0.6199], ["O", 0.708, 0.9248, 0.9153], ["Sr", 0.4199, 0.5239, 0.5389], ["Hf", 0.2918, 0.4227, 0.053], ["O", 0.3373, 0.4048, 0.3769], ["Sr", 0.2274, 0.0557, 0.4716], ["Sr", 0.1193, 0.348, 0.8061], ["Hf", 0.4991, 0.6856, 0.286], ["O", 0.0814, 0.4978, 0.372], ["Sr", 0.9772, 0.1628, 0.4972], ["Sr", 0.5056, 0.1896, 0.4307], ["N", 0.6076, 0.016, 0.4423], ["Sr", 0.5386, 0.3747, 0.0023], ["O", 0.3392, 0.4247, 0.6854], ["O", 0.0276, 0.7818, 0.4677], ["Sr", 0.3468, 0.6768, 0.0709], ["Sr", 0.031, 0.1188, 0.2593], ["N", 0.1326, 0.9515, 0.3242], ["N", 0.9888, 0.7222, 0.0123], ["N", 0.8981, 0.0162, 0.3921], ["N", 0.9319, 0.1127, 0.0419], ["Sr", 0.1843, 0.3757, 0.4875], ["Hf", 0.7782, 0.9265, 0.7806], ["O", 0.3828, 0.0899, 0.2921], ["O", 0.9699, 0.3337, 0.1045], ["Hf", 0.9957, 0.8905, 0.3577], ["Sr", 0.6557, 0.2358, 0.7034], ["Sr", 0.6008, 0.8742, 0.0727], ["Hf", 0.0663, 0.2259, 0.032], ["Sr", 0.0388, 0.5082, 0.0282], ["Hf", 0.7661, 0.3441, 0.4443], ["Sr", 0.8951, 0.4111, 0.6707], ["Sr", 0.3259, 0.1832, 0.9572], ["O", 0.8665, 0.28, 0.341], ["O", 0.757, 0.7573, 0.0708], ["N", 0.7796, 0.786, 0.7057], ["Sr", 0.7916, 0.1874, 0.1713], ["Sr", 0.7642, 0.0449, 0.5348], ["O", 0.3581, 0.9094, 0.5253], ["N", 0.3494, 0.7424, 0.2796], ["Sr", 0.4606, 0.9266, 0.3695], ["N", 0.8101, 0.4868, 0.4981], ["N", 0.3951, 0.3136, 0.1243], ["O", 0.2612, 0.9024, 0.8127], ["O", 0.5841, 0.8081, 0.2564], ["Hf", 0.8967, 0.7094, 0.1284], ["Sr", 0.6079, 0.7439, 0.8159], ["O", 0.87, 0.5575, 0.144], ["O", 0.696, 0.0206, 0.1482], ["O", 0.1312, 0.2144, 0.397], ["Sr", 0.1102, 0.8329, 0.9095], ["O", 0.7824, 0.2157, 0.8519], ["O", 0.5334, 0.5989, 0.4089], ["Sr", 0.1553, 0.0591, 0.7579], ["Sr", 0.6729, 0.5968, 0.0829], ["Sr", 0.9181, 0.6678, 0.8291], ["O", 0.0787, 0.7244, 0.7503], ["O", 0.4463, 0.0197, 0.0015], ["O", 0.4802, 0.7673, 0.9657]]}, "run_times": ["r²SCAN and HSE06 on the channel's crystal in our DFT code (8 atoms): 40 s on 16 vCPUs (AMD EPYC).", "melt and quench of the insulator on the channel with PET-MAD, 10 runs (223 atoms): 496 to 1,377 s each on 16 vCPUs (AMD EPYC, Intel Xeon).", "r²SCAN relaxation of the stack in our DFT code, 10 runs (223 atoms): 340 to 1,038 s each on 16 vCPUs (AMD EPYC, Intel Xeon).", "melt, quench and vibrations of the glass with PET-MAD, on its energy's gradient, 6 runs (102 atoms): 2,500 to 3,057 s each on 4 vCPUs (AMD EPYC).", "r²SCAN relaxation of the glass in our DFT code, 6 runs (102 atoms): 167 to 1,111 s each on 16 vCPUs (AMD EPYC, Intel Xeon).", "levels of the glass in our DFT code, once with HSE06 and twice with dielectric-dependent PBE0, 6 runs (102 atoms): 448 to 705 s each on 16 vCPUs (AMD EPYC, Intel Xeon)."]}